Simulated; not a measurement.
{"material": "amorphous SiO₂/largely crystalline HfO₂ with an oxide layer of 75% Be and 25% In", "family": "dipole layers between amorphous silica and largely crystalline hafnia", "design": {"dopant": "In", "codopant": "Be", "share": 75}, "added_cations_1e14_per_cm2": {"Be": 5.44, "In": 1.81}, "method": "Learned potentials made this structure. NEP89 quenched the two films, and PET-MAD relaxed them, and then, with every mass set to 25 u, melted the middle of the stack at 5000 K, held it at 3200 K for 4.5 ps, cooled it to 1400 K in 9 ps and then to 100 K, and relaxed it. r²SCAN at 500 eV (PAW, Γ point, dipole correction) then relaxed it for up to 12 steps, towards 0.12 eV/Å. Atoms tagged 0 stayed where the potentials put them, and those tagged 2 moved as one body. The undoped stacks' and crystalline oxides' values were calculated beforehand in the DFT code, with the same PAW files. A threshold shift is the vacuum step of a blank, which is the same stack with a layer of HfO₂, less this stack's.", "check_against_measurements": "This method missed its check: for six elements, differences between mean shifts were 0.32 V off, where 0.25 was allowed and predicting no change gives 0.44. That supports a large change's direction, and not its size. The other quantities are unchecked. No measured shift was compared for Be. No measured shift was compared for In.", "limits": "There is no silicon channel, gate metal or fixed charge, and the layer was put at the interface by hand. The potentials have no explicit long-range electrostatics. PET-MAD's energies favour large dipoles more than r²SCAN's do, so it probably exaggerates differences between layers. The slab's free faces can set its gap. The melt's height is fixed by an assumed volume for each oxide, which the added thickness mostly repeats.", "note": "This is one small glass. Its step scatters from glass to glass by 0.6 to 1.2 V, depending on the layer, so only the mean of many is a prediction. A state's shares are as the DFT code divides it among the atoms, and another division would give other shares.", "zero_of_the_shifts": "The blank only adds HfO₂ to HfO₂, which should shift nothing, yet its vacuum step lies 0.26 ± 0.05 V from that of the stack with no layer, for an unknown cause. So the zero of these shifts is unsure by about that much, and those from the blank were mostly more negative than the measured ones.", "threshold_shift_of_all_cells_V": {"mean": 0.143, "standard_error": 0.076, "cells": 128, "mean_from_the_stack_with_no_layer": 0.407}, "r2SCAN": {"vacuum_step_hafnia_less_silica_eV": -1.904, "slab_gap_eV": 3.317, "highest_filled_state_shares": {"Si": 0.02, "O": 0.95, "Hf": 0.0, "Be": 0.01, "In": 0.01}, "lowest_empty_state_shares": {"Si": 0.04, "O": 0.55, "Hf": 0.06, "Be": 0.03, "In": 0.32}, "threshold_shift_V": 0.288, "largest_force_left_eV_per_angstrom": 0.104, "dopants": {"Be": {"effective_coordination_number": 3.03, "oxygen_bond_angstrom": 1.583, "share_of_its_oxygens_on_Si": 0.5, "share_of_its_oxygens_on_Hf": 0.56}, "In": {"effective_coordination_number": 4.45, "oxygen_bond_angstrom": 2.113, "share_of_its_oxygens_on_Si": 0.62, "share_of_its_oxygens_on_Hf": 0.38}}, "Si_O_Si_bridges": 41, "oxygens_on_one_Si": 14, "O_O_bonds": 0}, "structure_from_the_learned_potentials": {"cell_angstrom": [10.5, 10.5, 28.0], "elements": "Si O Si O O O O O O Si O O O O Si Si O Si O Si O O O O Si O Si Si O O Si O O Si Si Si O O O Si O Si O O O Si Si Si Si O O O O O O O O O O O Si Si O O Si O O Si O O O O Hf O O O O O O O O O O O Hf Hf Hf O Hf O O O O O Hf Hf O O Hf O Hf O O O Hf O O O O Hf Hf O O Hf O O O O Hf Hf O O Hf Hf O O Hf O O Hf O O O Hf Hf O O O Hf O Hf O Hf O Be O O O O O Be In Be In Be O O O O Be Be", "tags": "11101010110010101110000110000110000010011010110111100110111000100001110011112122211211121222111221212222121122212221211121121112211112211221222211111111111111111", "positions_angstrom": [[6.307, 9.646, 13.974], [1.902, 2.487, 10.709], [2.214, 8.526, 12.652], [9.895, 1.526, 6.304], [5.343, 6.083, 12.571], [2.95, 8.216, 5.582], [6.0, 8.083, 14.333], [3.954, 6.67, 9.007], [9.471, 6.558, 16.798], [0.045, 0.042, 12.073], [7.539, 0.433, 5.536], [5.524, 9.154, 5.507], [2.149, 7.659, 11.315], [8.316, 4.594, 7.948], [6.799, 9.008, 10.994], [4.426, 3.384, 8.83], [3.68, 1.903, 12.729], [6.938, 5.293, 8.704], [0.077, 0.779, 10.603], [0.412, 2.685, 6.847], [1.203, 8.597, 7.494], [1.874, 0.763, 8.472], [1.94, 2.366, 6.431], [6.382, 6.77, 8.131], [9.128, 7.638, 12.306], [10.326, 4.081, 6.282], [7.068, 9.426, 5.978], [8.041, 10.284, 8.577], [0.317, 2.795, 8.476], [5.593, 8.456, 10.073], [2.129, 6.843, 14.936], [9.375, 7.399, 7.528], [2.1, 6.208, 7.077], [9.219, 7.242, 5.91], [4.06, 9.236, 6.237], [2.875, 1.327, 7.282], [9.952, 0.934, 13.336], [3.12, 4.274, 8.502], [8.546, 5.795, 5.585], [6.56, 5.078, 11.876], [6.352, 9.804, 12.328], [1.636, 7.568, 6.304], [8.052, 5.194, 12.421], [5.764, 4.244, 8.477], [6.876, 5.435, 10.304], [3.256, 2.974, 11.526], [8.265, 1.59, 6.413], [5.128, 7.734, 8.684], [0.853, 6.975, 10.616], [4.387, 2.916, 10.359], [7.636, 10.094, 10.108], [0.289, 7.352, 5.377], [3.415, 0.221, 6.238], [7.763, 7.787, 11.448], [3.716, 8.815, 13.162], [9.588, 9.929, 8.241], [10.374, 2.903, 15.135], [6.008, 3.617, 12.202], [9.734, 9.156, 12.21], [7.849, 1.303, 7.992], [10.303, 8.498, 8.291], [2.657, 5.803, 8.551], [1.422, 5.872, 9.614], [7.112, 9.356, 7.609], [8.732, 4.411, 6.404], [4.313, 8.902, 7.788], [8.168, 8.371, 5.376], [1.03, 1.72, 9.563], [1.616, 10.072, 12.414], [0.059, 8.124, 9.808], [4.19, 2.051, 7.928], [7.878, 3.098, 5.911], [9.918, 2.074, 18.455], [4.494, 8.479, 18.178], [1.428, 0.484, 15.133], [9.472, 3.835, 17.619], [1.004, 4.324, 22.623], [1.352, 3.051, 17.891], [4.506, 4.325, 22.623], [1.005, 9.574, 22.624], [9.757, 1.915, 20.614], [4.494, 0.637, 19.094], [1.144, 5.639, 15.298], [8.006, 9.572, 22.623], [4.848, 4.526, 16.878], [2.938, 7.097, 18.363], [8.514, 3.145, 15.824], [4.507, 9.573, 22.623], [2.776, 1.736, 18.487], [6.256, 9.89, 20.804], [6.254, 1.917, 20.614], [9.757, 9.89, 20.803], [6.731, 3.202, 17.124], [1.294, 8.429, 18.542], [7.809, 6.877, 15.659], [2.755, 8.423, 22.194], [4.502, 7.133, 22.561], [2.336, 7.902, 16.23], [9.757, 3.173, 22.196], [10.249, 6.588, 11.73], [4.506, 5.758, 21.093], [8.008, 4.324, 22.624], [8.008, 7.132, 22.564], [4.507, 1.883, 22.57], [1.35, 9.61, 16.911], [2.755, 4.642, 20.805], [4.696, 3.7, 15.164], [4.337, 3.02, 18.187], [9.757, 4.637, 20.801], [6.256, 3.173, 22.197], [9.757, 8.422, 22.195], [8.074, 8.824, 18.929], [1.006, 7.131, 22.568], [4.507, 0.511, 21.098], [2.75, 7.169, 20.61], [9.875, 9.216, 17.017], [1.007, 1.882, 22.569], [0.937, 0.688, 18.818], [6.347, 7.295, 18.488], [0.73, 4.861, 17.097], [2.758, 1.92, 20.615], [6.037, 0.253, 17.295], [9.702, 7.58, 18.528], [2.756, 3.175, 22.198], [7.657, 2.09, 14.326], [9.13, 1.273, 16.781], [6.113, 1.882, 18.465], [6.257, 4.641, 20.805], [6.257, 7.166, 20.612], [7.995, 10.068, 17.316], [7.093, 8.328, 16.782], [7.776, 10.03, 14.592], [8.019, 6.23, 19.018], [8.007, 0.508, 21.096], [1.005, 5.76, 21.094], [0.89, 5.95, 18.797], [4.666, 6.011, 18.97], [8.006, 1.882, 22.566], [1.007, 0.51, 21.097], [8.859, 7.118, 13.846], [8.008, 5.757, 21.094], [9.759, 7.166, 20.612], [6.256, 8.423, 22.194], [2.757, 9.894, 20.806], [4.797, 7.372, 13.59], [3.098, 0.171, 17.203], [8.163, 4.954, 15.019], [8.029, 1.054, 18.96], [2.949, 5.412, 17.158], [5.228, 0.342, 14.424], [8.681, 5.486, 13.673], [3.177, 0.332, 13.982], [4.555, 10.047, 17.833], [5.623, 2.47, 13.801], [3.967, 5.355, 13.003], [1.375, 7.831, 13.848], [3.103, 4.405, 12.226], [6.229, 6.024, 16.758], [3.553, 6.405, 14.201], [0.343, 1.552, 14.626], [8.452, 0.81, 14.013]]}, "structure_after_r2SCAN": {"cell_angstrom": [10.5, 10.5, 28.0], "elements": "Si O Si O O O O O O Si O O O O Si Si O Si O Si O O O O Si O Si Si O O Si O O Si Si Si O O O Si O Si O O O Si Si Si Si O O O O O O O O O O O Si Si O O Si O O Si O O O O Hf O O O O O O O O O O O Hf Hf Hf O Hf O O O O O Hf Hf O O Hf O Hf O O O Hf O O O O Hf Hf O O Hf O O O O Hf Hf O O Hf Hf O O Hf O O Hf O O O Hf Hf O O O Hf O Hf O Hf O Be O O O O O Be In Be In Be O O O O Be Be", "tags": "11101010110010101110000110000110000010011010110111100110111000100001110011112122211211121222111221212222121122212221211121121112211112211221222211111111111111111", "positions_angstrom": [[6.52, 9.717, 13.929], [1.971, 2.535, 10.7], [2.402, 8.672, 12.53], [9.895, 1.526, 6.304], [5.562, 6.147, 12.486], [2.95, 8.216, 5.582], [6.167, 8.184, 14.305], [3.954, 6.67, 9.007], [9.984, 6.625, 16.687], [0.194, 0.132, 12.021], [7.539, 0.433, 5.536], [5.524, 9.154, 5.507], [2.276, 7.76, 11.222], [8.316, 4.594, 7.948], [6.864, 9.013, 10.954], [4.426, 3.384, 8.83], [3.802, 2.023, 12.74], [6.938, 5.303, 8.647], [0.113, 0.857, 10.566], [0.412, 2.685, 6.847], [1.203, 8.597, 7.494], [1.874, 0.763, 8.472], [1.94, 2.366, 6.431], [6.355, 6.763, 8.058], [9.27, 7.765, 12.209], [10.326, 4.081, 6.282], [7.068, 9.426, 5.978], [8.041, 10.284, 8.577], [0.317, 2.795, 8.476], [5.653, 8.427, 10.057], [2.427, 7.011, 14.816], [9.375, 7.399, 7.528], [2.1, 6.208, 7.077], [9.219, 7.242, 5.91], [4.06, 9.236, 6.237], [2.875, 1.327, 7.282], [10.181, 1.012, 13.317], [3.12, 4.274, 8.502], [8.546, 5.795, 5.585], [6.738, 5.122, 11.788], [6.476, 9.822, 12.289], [1.636, 7.568, 6.304], [8.231, 5.217, 12.314], [5.764, 4.244, 8.477], [6.976, 5.507, 10.227], [3.334, 3.033, 11.514], [8.265, 1.59, 6.413], [5.133, 7.727, 8.669], [0.966, 7.04, 10.602], [4.451, 2.907, 10.349], [7.653, 10.135, 10.099], [0.289, 7.352, 5.377], [3.415, 0.221, 6.238], [7.902, 7.831, 11.356], [3.902, 8.98, 13.014], [9.588, 9.929, 8.241], [10.752, 3.048, 14.97], [6.171, 3.662, 12.094], [9.844, 9.274, 12.155], [7.849, 1.303, 7.992], [10.303, 8.498, 8.291], [2.657, 5.803, 8.551], [1.452, 5.882, 9.63], [7.112, 9.356, 7.609], [8.732, 4.411, 6.404], [4.313, 8.902, 7.788], [8.168, 8.371, 5.376], [1.076, 1.769, 9.555], [1.764, 10.185, 12.285], [0.099, 8.14, 9.804], [4.19, 2.051, 7.928], [7.878, 3.098, 5.911], [10.384, 2.183, 18.258], [4.947, 8.628, 17.995], [1.704, 0.593, 15.076], [9.895, 3.927, 17.468], [1.492, 4.474, 22.441], [1.797, 3.168, 17.716], [4.994, 4.475, 22.441], [1.493, 9.724, 22.442], [10.245, 2.065, 20.432], [4.955, 0.765, 18.908], [1.507, 5.757, 15.164], [8.494, 9.722, 22.441], [5.26, 4.678, 16.768], [3.376, 7.248, 18.187], [8.9, 3.238, 15.662], [4.995, 9.723, 22.441], [3.254, 1.88, 18.291], [6.744, 10.04, 20.622], [6.742, 2.067, 20.432], [10.245, 10.04, 20.621], [7.171, 3.336, 16.979], [1.744, 8.568, 18.431], [8.304, 6.91, 15.62], [3.243, 8.573, 22.012], [4.99, 7.283, 22.379], [2.714, 8.049, 16.102], [10.245, 3.323, 22.014], [10.406, 6.675, 11.756], [4.994, 5.908, 20.911], [8.496, 4.474, 22.442], [8.496, 7.282, 22.382], [4.995, 2.033, 22.389], [1.762, 9.791, 16.819], [3.244, 4.792, 20.623], [5.055, 3.85, 15.068], [4.804, 3.164, 18.066], [10.245, 4.787, 20.619], [6.744, 3.323, 22.015], [10.245, 8.572, 22.013], [8.522, 8.974, 18.786], [1.494, 7.281, 22.386], [4.996, 0.661, 20.916], [3.238, 7.319, 20.428], [10.311, 9.297, 16.877], [1.495, 2.033, 22.387], [1.425, 0.792, 18.612], [6.785, 7.441, 18.33], [1.138, 4.991, 16.952], [3.246, 2.07, 20.434], [6.501, 0.377, 17.128], [10.162, 7.724, 18.381], [3.244, 3.325, 22.016], [7.93, 2.188, 14.242], [9.604, 1.358, 16.585], [6.583, 2.006, 18.295], [6.745, 4.791, 20.624], [6.745, 7.316, 20.43], [8.443, 10.179, 17.147], [7.569, 8.423, 16.635], [8.012, 10.114, 14.482], [8.486, 6.377, 18.841], [8.495, 0.658, 20.914], [1.494, 5.91, 20.912], [1.364, 6.079, 18.654], [5.122, 6.157, 18.8], [8.494, 2.031, 22.384], [1.496, 0.66, 20.915], [9.018, 7.225, 13.733], [8.496, 5.907, 20.912], [10.247, 7.316, 20.43], [6.744, 8.573, 22.012], [3.245, 10.044, 20.624], [5.092, 7.395, 13.513], [3.577, 0.332, 16.985], [8.578, 5.029, 14.885], [8.506, 1.19, 18.775], [3.38, 5.562, 17.01], [5.484, 0.45, 14.37], [8.919, 5.589, 13.507], [3.436, 0.39, 13.923], [5.011, 10.195, 17.634], [5.873, 2.534, 13.714], [4.152, 5.452, 12.879], [1.612, 7.987, 13.772], [3.246, 4.505, 12.144], [6.683, 6.125, 16.65], [3.808, 6.537, 14.057], [0.631, 1.644, 14.545], [8.687, 0.891, 13.931]]}, "run_times": ["melt and quench of 2 cells with the learned potential PET-MAD, 64 runs (161 atoms): 4,097 to 6,039 s each on 4 vCPUs (AMD EPYC).", "r²SCAN relaxation, 128 runs (161 atoms): 120 to 942 s each on 16 vCPUs (AMD EPYC, Intel Xeon).", "HSE06 single point, 4 runs (161 atoms): 430 to 622 s each on 16 vCPUs (AMD EPYC)."]}